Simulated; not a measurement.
{"formula": "YAuSi", "space_group": "P6_3/mmc", "property": "core-level shift in X-ray photoemission", "of": {"line": "Au 4f", "reference": "gold, in space group 225"}, "method": {"name": "r²SCAN without spin–orbit coupling, with a core electron lifted to the Fermi level on one atom in a supercell of 108 atoms, and the valence electrons relaxed (ΔSCF). Our own script subtracts the reference crystal's result", "program": "VASP 6.6.1", "known_error": "In our tests on 43 lines of metals it missed the measured shifts by 0.3 eV on average, and Pd's and Pt's in intermetallics were about 0.6 too high."}, "notes": ["A positive shift is a higher binding energy than the reference's. The initial-state part is from the level's depth in the ground state, and the screening part is positive where the hole is screened less well than in the reference. Satellites, vibrations and surfaces are left out.", "The level's depth is from the crystal's own cell, and the screening part from two runs of the supercell with the same settings, with the hole and without. There the hole's atom is a species of its own, and the others may have softer PAW files.", "The reference was calculated at its measured structure.", "The remaining notes are on the crystal's structure and ground state.", "A measured crystal that otherwise matches it is reported with a distortion to a lower symmetry, which the calculated one lacks."], "values": {"binding_energy_from_the_fermi_level_eV": 85.29, "binding_energy_shift_eV": 1.29, "initial_state_part_eV": 1.33, "screening_part_eV": -0.04, "counted_from": "the Fermi level", "reference_counted_from": "the Fermi level"}, "structure": {"cell": {"a": 4.247, "c": 7.947}, "sites": [["Y", "2a", 0, 0, 0], ["Au", "2c", "1/3", "2/3", 0.25], ["Si", "2d", "1/3", "2/3", 0.75]], "relaxed_in": "r²SCAN", "starting_structure": "a measured one from the Crystallography Open Database"}, "ground_state": {"method": "r²SCAN", "program": "our DFT code", "energy_above_hull_meV_per_atom": 0, "magnetic_order": "none"}, "notes_on_the_results": {"notes": ["The remaining notes are on the crystal's structure and ground state.", "The crystal's relaxation began in space group P6_3mc with 6 atoms in the primitive cell, and ended within 0.03 Å of the higher symmetry of space group P6_3/mmc."]}, "run_times": {"this_property": ["VASP, r²SCAN ground state with its core levels, 2 runs: 14 s (1 atom, 23×23×23 k-mesh) and 63 s (6 atoms, 1,008 k-points) on 16 vCPUs (AMD EPYC).", "VASP, r²SCAN ΔSCF core-level binding energy from a ground state and a core-hole run, 2 runs: 2.1 min (27 atoms, 4×4×4 k-mesh) and 62 min (108 atoms, 18 k-points) on 16 vCPUs (AMD EPYC).", "Together these used 17 vCPU-hours.", "Its runs, timed or not, include those on its reference."]}}